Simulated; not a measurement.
{"formula": "Ni2Ga", "space_group": "C2/m", "property": "electric field gradients and quadrupole couplings", "method": {"name": "r²SCAN", "program": "our DFT code", "known_error": "In our tests on 74 crystals, 83 quadrupole couplings of various elements lay typically 10% from the measured ones, and within 25% four times in five, though small ones can be far off."}, "notes": ["The gradients are for atoms at rest. Vzz is the tensor's principal value of largest size. A coupling is the size of eQVzz/h, for the isotope's tabulated quadrupole moment Q (Stone, IAEA, INDC(NDS)-0833, 2021). A site's number counts its element's sites in the structure's order."], "caution": "Some of these results are doubtful; see the notes after them.", "values": {"sites": {"Ni1": {"Vzz_1e21_V_per_m2": -1.92, "asymmetry": 0.89, "isotope": "61Ni", "quadrupole_coupling_size_MHz": 7.54, "highest_NQR_line_MHz": 4.24}, "Ni2": {"Vzz_1e21_V_per_m2": -3.78, "asymmetry": 0.82, "isotope": "61Ni", "quadrupole_coupling_size_MHz": 14.8, "highest_NQR_line_MHz": 8.2}, "Ni3": {"Vzz_1e21_V_per_m2": 2.11, "asymmetry": 0.43, "isotope": "61Ni", "quadrupole_coupling_size_MHz": 8.25, "highest_NQR_line_MHz": 4.25}, "Ga": {"Vzz_1e21_V_per_m2": 2.91, "asymmetry": 0.25, "Vzz_axis": "at 88° to its shortest bond (to Ni)", "isotope": "69Ga", "quadrupole_coupling_size_MHz": 12.0, "highest_NQR_line_MHz": 6.07}}}, "structure": {"cell": {"a": 7.62, "b": 3.666, "c": 5.003, "beta": 102.85}, "sites": [["Ni", "2a", 0, 0, 0], ["Ni", "2c", 0, 0, 0.5], ["Ni", "4i", 0.3283, 0, 0.1791], ["Ga", "4i", 0.3444, 0, 0.6942]], "relaxed_in": "r²SCAN", "starting_structure": "a calculated one from the Alexandria database"}, "ground_state": {"method": "r²SCAN", "program": "our DFT code", "energy_above_hull_meV_per_atom": 7, "magnetic_order": "none"}, "notes_on_the_results": {"notes": ["By Löwdin's projections, Ga's p orbital along the axis of Vzz holds 0.81 electrons, and the two across it 0.89 each on average. These counts move charge from anions to cations, so they compare only between sites with like neighbours, and to about 0.03 electron. In our tests an imbalance of under 0.2 electron followed the gradient poorly.", "The gradient at Ni1, Ni2 and Ni3 is less sure than the known error says. In our repeats of gradients over 0.3 × 10²¹ V/m² that passed our other checks, our DFT code's and VASP's sizes differed by over a quarter at 17 of 48 sites of Ni and 12 of 44 of Ir, against 4% of all others.", "At Ni1, Ni2 and Ni3, a coarser mesh of k-points may change the gradient by up to a quarter, or by 0.04 × 10²¹ V/m² where it is small.", "Where the asymmetry is near 1, Vzz's sign and axis say little.", "The remaining notes are on the crystal's structure and ground state.", "Another structure of this formula, one built by analogy with a form of Pt₂Ga, in space group Pmma, lies 7 meV per atom below the crystal."]}, "run_times": {"this_property": ["Our DFT code, r²SCAN single point with electric field gradients, 2 runs (6 atoms): 19 s (3,200 k-points) and 73 s (6,534 k-points) on 16 vCPUs.", "Our DFT code, r²SCAN single point (6 atoms, 1,470 k-points): 72 s on 4 vCPUs (Intel Xeon).", "Together these used 29 vCPU-minutes."]}}